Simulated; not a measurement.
{"material": "amorphous Sn₅₇Zn₂₆Ge₁₇ oxide", "family": "amorphous oxide semiconductors", "design": {"base": "Sn", "second": "Ge", "second_percent": 17, "third": "Zn", "third_percent": 26, "fourth": null, "fourth_percent": 0}, "nominal_atomic_percent": {"Ge": 6.2, "O": 63.5, "Sn": 20.8, "Zn": 9.49}, "method": "One cell of this glass, which learned potentials quenched from the melt and DFT then relaxed. One cell's values scatter about the glass's. Springs kept the hot anions from pairing. So fast a quench leaves more disorder than a real glass has, and the composition may really crystallise or unmix. VASP then calculated the cells in r²SCAN+rVV10 at one k-point, without spin. A cell counts as relaxed if no force is over 0.15 eV/Å. A learned potential proposes how the ions follow a strain or a field, and directions in which it slides are pinned. That can leave one cell's modulus a fifth too high. The moduli are Voigt's averages, an upper bound. Neighbours are counted within 1.32 times the cation's usual distance to its three nearest anions, and their means are over the cations. The mean bond length averages each kind of bond's median. The formation energy is from the elements' crystals and molecules, whose runs had their own cutoff and k-meshes, with no correction. The electrons' responses are plain r²SCAN's. The spectrum is of independent electrons on a finer mesh, with the empty bands raised by HSE06's shift. Tauc's line is fitted where α is 30,000 to 200,000 per cm, and no gap is given where it ends well below the cells' lowest transitions. The index is at 633 nm, from ε∞ in a finite field, with that spectrum's dispersion.", "check_against_measurements": {"summary": "Against measurements on dense films and bulk glasses of oxides and oxynitrides, this method's mean error, and its root-mean-square error in a change, were: density 1% low and 5% (45 cases); Young's modulus 18% low and 21% (29 cases); index 1% high and 3% (34 cases); dielectric constant κ 3% low and 37% (76 cases); Tauc gap 13% low and 23% (31 cases, and 1 with no value). Over amorphous materials of all sorts, they were 1% high and 2% for 50 bond lengths, and 1% high and 13% for 53 coordination numbers. No formation energy or thermal conductivity was compared.", "properties": {"density": {"bar": "met", "least_change_taken_as_resolved": "12%"}, "Young's modulus": {"bar": "missed, with an error in a change of 21% (23% among films), against a bar of 11% and 64% for predicting no change", "least_change_taken_as_resolved": "26%"}, "refractive index": {"bar": "missed, with an error in a change of 4.1% among films, against a bar of 3.5% and 19% for predicting no change", "least_change_taken_as_resolved": "7%"}, "dielectric constant κ": {"bar": "missed, with an error in a change of 37% (45% among films), against a bar of 15% and 90% for predicting no change", "least_change_taken_as_resolved": "57%"}, "mean bond length": {"bar": "missed, with an error in a change of 2.7% among films, against a bar of 2% and 22% for predicting no change", "least_change_taken_as_resolved": "4%"}, "mean coordination number": {"bar": "missed, with an error in a change of 13% (15% among films), against a bar of 10% and 69% for predicting no change", "least_change_taken_as_resolved": "17%"}}}, "atoms_in_the_cell": {"Ge": 6, "O": 64, "Sn": 21, "Zn": 10}, "density_g_per_cm3": 6.187, "youngs_modulus_gpa": 115.464, "mean_coordination": 5.378, "mean_bond_length_angstrom": 2.017, "formation_energy_ev_per_atom": -1.706, "bulk_modulus_gpa": 104.318, "shear_modulus_gpa": 43.885, "failures": [], "structure_from_the_learned_potential": {"cubic_cell_side_angstrom": 10.771, "positions_angstrom": {"Ge": [[9.544, 8.572, 6.839], [2.091, 0.455, 5.047], [6.506, 7.508, 4.677], [1.218, 2.515, 8.468], [8.649, 5.118, 5.255], [2.865, 9.397, 0.251]], "O": [[6.421, 0.619, 2.371], [4.647, 6.175, 7.044], [7.482, 4.372, 9.175], [4.838, 9.277, 7.919], [5.011, 3.356, 4.039], [8.589, 4.86, 7.027], [3.438, 1.588, 1.922], [10.07, 1.955, 8.667], [5.358, 6.274, 4.19], [5.345, 1.926, 10.185], [0.554, 0.473, 4.261], [3.175, 10.217, 3.983], [9.69, 10.643, 0.122], [9.972, 3.748, 5.191], [0.79, 7.782, 3.587], [6.037, 6.912, 9.129], [2.304, 7.838, 7.696], [8.567, 6.957, 9.768], [6.167, 3.514, 1.825], [3.301, 7.805, 4.818], [6.897, 9.223, 0.378], [0.654, 4.193, 8.001], [10.085, 6.985, 7.359], [2.846, 5.139, 3.658], [4.92, 0.741, 7.046], [3.076, 2.815, 8.784], [3.178, 1.821, 4.801], [5.87, 9.07, 5.307], [2.4, 10.344, 6.508], [7.122, 0.196, 8.464], [1.266, 2.005, 6.767], [6.275, 1.296, 5.023], [10.373, 9.748, 7.82], [10.558, 4.858, 2.094], [3.351, 3.978, 6.279], [7.86, 8.539, 7.393], [7.644, 4.29, 4.008], [0.501, 6.547, 10.061], [9.511, 8.968, 5.144], [1.335, 1.854, 10.141], [7.792, 5.559, 1.067], [9.9, 3.915, 10.359], [2.397, 6.858, 1.678], [9.742, 7.604, 1.344], [5.377, 6.484, 1.321], [3.744, 7.918, 10.378], [3.994, 9.231, 1.704], [8.55, 0.458, 6.264], [8.747, 1.834, 3.378], [1.289, 3.192, 3.925], [8.038, 1.867, 0.37], [9.669, 6.182, 4.331], [5.757, 3.423, 7.296], [1.594, 5.784, 6.134], [4.924, 4.48, 10.184], [7.474, 7.759, 3.249], [3.013, 5.721, 9.14], [7.421, 6.537, 5.847], [3.635, 0.103, 10.249], [1.481, 9.4, 9.892], [0.14, 1.954, 1.785], [2.973, 3.994, 1.121], [1.516, 9.569, 1.573], [9.267, 9.995, 2.742]], "Sn": [[6.707, 3.463, 10.7], [1.075, 6.292, 8.158], [9.535, 7.952, 3.37], [7.727, 6.472, 7.983], [9.738, 5.758, 0.378], [4.329, 4.388, 8.223], [6.811, 2.403, 3.398], [3.358, 2.255, 0.006], [2.587, 8.46, 3.026], [3.652, 5.884, 0.475], [7.958, 10.644, 1.262], [6.737, 10.527, 6.458], [3.602, 5.915, 5.313], [3.183, 3.225, 3.096], [5.226, 0.251, 9.008], [10.175, 3.229, 3.186], [1.163, 3.834, 5.877], [4.15, 7.525, 8.483], [10.069, 1.935, 10.756], [4.8, 2.425, 5.886], [6.91, 7.244, 0.228]], "Zn": [[9.392, 0.213, 4.59], [1.504, 9.617, 8.014], [1.138, 5.939, 2.942], [9.086, 0.372, 8.164], [6.44, 5.367, 2.666], [3.921, 9.276, 5.938], [10.762, 8.751, 0.146], [0.333, 0.101, 2.314], [4.573, 0.074, 2.563], [9.158, 3.711, 8.459]]}}, "structure_relaxed_by_dft": {"cubic_cell_side_angstrom": 10.733, "positions_angstrom": {"Ge": [[9.487, 8.518, 6.786], [2.055, 0.524, 5.13], [6.491, 7.502, 4.639], [1.236, 2.467, 8.4], [8.628, 5.111, 5.205], [2.832, 9.373, 0.276]], "O": [[6.388, 0.611, 2.356], [4.662, 6.162, 7.021], [7.471, 4.362, 9.106], [4.859, 9.256, 7.913], [5.01, 3.364, 4.044], [8.557, 4.81, 6.967], [3.424, 1.579, 1.922], [10.075, 1.914, 8.591], [5.345, 6.248, 4.187], [5.35, 1.951, 10.162], [0.521, 0.46, 4.317], [3.115, 10.208, 4.011], [9.556, 10.596, 10.647], [9.963, 3.75, 5.144], [0.756, 7.808, 3.611], [6.013, 6.879, 9.109], [2.304, 7.805, 7.648], [8.537, 6.946, 9.737], [6.089, 3.481, 1.828], [3.301, 7.787, 4.804], [6.823, 9.213, 0.339], [0.683, 4.147, 7.92], [10.023, 6.919, 7.296], [2.803, 5.108, 3.672], [4.963, 0.777, 7.095], [3.091, 2.782, 8.729], [3.211, 1.82, 4.797], [5.878, 9.061, 5.288], [2.47, 10.354, 6.559], [7.124, 0.171, 8.537], [1.282, 1.967, 6.669], [6.28, 1.275, 5.021], [10.376, 9.652, 7.76], [10.53, 4.82, 2.05], [3.342, 3.973, 6.275], [7.819, 8.507, 7.404], [7.624, 4.27, 3.965], [0.489, 6.551, 9.993], [9.342, 8.946, 5.096], [1.352, 1.842, 10.1], [7.734, 5.455, 1.006], [9.898, 3.902, 10.256], [2.353, 6.839, 1.701], [9.67, 7.564, 1.309], [5.34, 6.468, 1.333], [3.7, 7.891, 10.34], [3.974, 9.194, 1.725], [8.553, 0.471, 6.359], [8.716, 1.816, 3.4], [1.295, 3.117, 3.881], [8.044, 1.923, 0.429], [9.644, 6.166, 4.252], [5.779, 3.456, 7.252], [1.585, 5.785, 6.082], [4.915, 4.503, 10.155], [7.426, 7.724, 3.174], [2.981, 5.685, 9.096], [7.43, 6.536, 5.803], [3.62, 0.11, 10.239], [1.461, 9.396, 9.86], [0.119, 1.903, 1.763], [2.957, 3.984, 1.111], [1.486, 9.548, 1.575], [9.227, 9.982, 2.663]], "Sn": [[6.706, 3.527, 10.69], [1.074, 6.258, 8.1], [9.481, 7.954, 3.317], [7.696, 6.41, 7.963], [9.707, 5.719, 0.347], [4.334, 4.374, 8.201], [6.781, 2.382, 3.39], [3.36, 2.249, 0.008], [2.554, 8.455, 3.037], [3.604, 5.883, 0.478], [7.91, 10.632, 1.211], [6.749, 10.479, 6.51], [3.603, 5.902, 5.301], [3.192, 3.214, 3.085], [5.235, 0.233, 9.046], [10.14, 3.203, 3.154], [1.182, 3.831, 5.819], [4.142, 7.509, 8.448], [10.059, 1.931, 10.684], [4.818, 2.416, 5.884], [6.875, 7.223, 0.242]], "Zn": [[9.327, 0.261, 4.642], [1.537, 9.587, 7.994], [1.083, 5.937, 2.99], [9.078, 0.218, 8.353], [6.372, 5.327, 2.669], [3.931, 9.276, 5.885], [10.661, 8.703, 0.051], [0.354, 0.093, 2.384], [4.54, 0.072, 2.605], [9.108, 3.619, 8.351]]}}, "run_times": ["melt and quench on the learned potential PET-MAD-S 1.6 (with VASP's single points, to correct its pressure), 6 runs (99 to 101 atoms): 3,376 to 7,480 s each on 16 vCPUs (AMD EPYC, Intel Xeon).", "r²SCAN+rVV10 relaxation in VASP, 6 runs (99 to 101 atoms): 635 to 2,625 s each on 16 vCPUs (AMD EPYC, Intel Xeon).", "r²SCAN response to a field in VASP, 4 runs (99 to 101 atoms): 2,426 to 3,348 s each on 16 vCPUs (AMD EPYC).", "r²SCAN+rVV10 force constants in VASP, 4 runs (99 to 101 atoms): 1,610 to 2,382 s each on 16 vCPUs (AMD EPYC).", "r²SCAN+rVV10 elastic constants in VASP, 6 runs (99 to 101 atoms): 1,873 to 4,549 s each on 16 vCPUs (AMD EPYC, Intel Xeon).", "HSE06 levels in VASP, 4 runs (99 to 101 atoms): 377 to 501 s each on 16 vCPUs (AMD EPYC).", "r²SCAN optical spectrum in VASP, 4 runs (99 to 101 atoms): 1,801 to 2,661 s each on 16 vCPUs (AMD EPYC)."]}